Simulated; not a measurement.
{"formula": "Ga3AlO6", "space_group": "R-3", "property": "point defect", "of": {"defect": "interstitial O"}, "method": {"name": "HSE06 supercell at one k-point, with the atoms relaxed from where r²SCAN left them after a search in PBEsol, and corrected for its size, with r²SCAN's changes of energy in a larger supercell of 220 atoms", "program": "VASP 6.6.1, with our DFT code for the band gap and the permittivities, and pydefect 0.10.1 for the correction", "known_error": "This sort of defect wasn't checked systematically, but donors' levels deeper than 0.1 eV were 0.3 eV from measured ones on average, and anion vacancies' 0.5 eV; those tests had no larger supercell and no relaxation in the hybrid."}, "notes": ["Charges from +2 to −2 were calculated, in a supercell of 80 atoms whose images lie 9.9 Å apart. There, at one mean-value k-point, away from Γ, VASP relaxed 38 defect structures with PBEsol, and then, with r²SCAN, the best at each charge that the defect held. A relaxation stops, often at its first step in the second functional, once it is predicted to gain under 4 meV more in the first or 8 meV in the second, and that gain is counted. One that runs out of steps may have up to 50 meV left. The size correction (after Kumagai and Oba) uses a static permittivity of 11.5 to 16.3 by axis.", "Each charge's spin was chosen at a k-point that splits degenerate levels, and in PBEsol unless another came close there, so a higher one may be the true one. Only its likeliest places were calculated, so a lower one may have been missed. Only the nearest neighbours are listed, so longer bonds may be left out.", "The remaining notes are on the crystal's structure and ground state.", "The gap in r²SCAN is typically 20 to 30% too narrow, by our tests."], "caution": "Some of these results are doubtful; see the notes after them.", "values": {"host_band_gap_eV": 5.29, "stable_charges": [2, 1, 0, -2], "transition_levels": [{"charges": "+2/+1", "above_valence_band_eV": 0.46, "below_conduction_band_eV": 4.83}, {"charges": "+1/0", "above_valence_band_eV": 1.4, "below_conduction_band_eV": 3.89}, {"charges": "0/-2", "above_valence_band_eV": 3.51, "below_conduction_band_eV": 1.78}], "capture_of_a_carrier": {"charge_before": 1, "captures": "electron", "zero_phonon_line_eV": 3.89, "relaxation_energy_eV": 1.74, "mean_phonon_energy_meV": null, "huang_rhys_factor": null, "classical_barrier_to_nonradiative_capture_eV": null, "emission_peak_if_radiative_eV": 2.15, "emission_width_at_300_K_eV": 0.96}}, "structure": {"cell": {"a": 4.929, "c": 26.675}, "sites": [["Ga", "6c", 0, 0, 0.0737], ["Ga", "6c", 0, 0, 0.1784], ["Ga", "6c", 0, 0, 0.3213], ["Al", "6c", 0, 0, 0.4258], ["O", "18f", 0.001, 0.2994, 0.3759], ["O", "18f", 0.0109, 0.6955, 0.1246]], "relaxed_in": "r²SCAN", "starting_structure": "an ordered model of a disordered alloy, made by putting other elements into a structure from the Materials Project or the Crystallography Open Database and relaxing it with the learned potential PET-OMat"}, "ground_state": {"method": "r²SCAN", "program": "our DFT code", "energy_above_hull_meV_per_atom": 21, "magnetic_order": "none"}, "notes_on_the_results": {"notes": ["VASP then relaxed the perfect cell and five of the defect's structures in HSE06, on the same lattice. The perfect cell's atoms hardly moved. The valence-band top is the perfect cell's highest level, moved by r²SCAN's step from its k-point to the true top. The gap of 5.29 eV is HSE06's by our DFT code on r²SCAN's structure, plus the 0.01 eV by which relaxing widened it at the cell's k-point.", "With r²SCAN, VASP also relaxed the states that are stable or nearly so in a larger supercell, of 220 atoms whose images lie 13.0 Å apart, and corrected them likewise. That changed their energies by −0.05 eV at +2, −0.03 eV at +1, −0.01 eV at 0, +0.05 eV at −1 and −0.02 eV at −2. HSE06 wasn't run in that cell, and its energies at those charges are given the same changes.", "As the Fermi level rises through the gap, the defect's charge goes from +2 to +1, then 0, then −2. (+2/+1) lies 0.46 eV above the valence-band top and 4.83 eV below the conduction-band bottom. (+1/0) lies 1.40 eV above the valence-band top and 3.89 eV below the conduction-band bottom. (0/−2) lies 3.51 eV above the valence-band top and 1.78 eV below the conduction-band bottom. It takes more than one electron at once (negative U), and there the charge −1 lies 0.50 eV higher.", "Counting from the valence-band top, the study from r²SCAN's energies, in HSE06's gap of 5.28 eV on r²SCAN's structure, has (+2/+1) at 0.74 eV; (+1/0) at 1.40 eV; (0/−2) at 3.48 eV.", "At a charge of −2, it has 4 Ga at 1.95 to 2.05 Å and 3 O at 2.24 to 2.35 Å, and one O atom has moved 1.1 Å away from it. At a charge of 0, it has 1 O at 1.44 Å, and one O atom has moved 0.7 Å away from it. At a charge of +1, with one unpaired electron and 84% of the atoms' spin on two O, it has 1 O at 1.32 Å. At a charge of +2, with two unpaired electrons and 82% of the atoms' spin on three O, it has 1 O at 1.32 Å.", "The defect's own relaxation in HSE06 gained 0.26 eV at +2, 0.07 eV at +1, 0.05 eV at 0, 0.02 eV at −1 and 0.04 eV at −2.", "At a charge of +1 the defect can capture an electron from the conduction-band bottom, which frees 3.89 eV. The atoms then rearrange, by 21.3 amu^½ Å in mass-weighted distance, and give 1.74 eV to phonons, so the emission peaks at 2.15 eV. Of that relaxation, 0.43 eV is the correction for the cell's size, mostly for the ions' polarisation beyond it. The motion and its forces are only those within the cell. An atom moves by 1.5 Å or more, so that distance is too long if a like site lies nearer. By the forces that set off that motion, the phonons' mean energy is 90 meV, and so the Huang–Rhys factor is 19. That makes the band 0.93 eV wide at half its height in the cold, and 0.96 eV at 300 K. The two states' parabolas cross 0.66 eV up, which is the classical barrier to capture without light. Any error in HSE06's gap passes into these energies. One pair of parabolas doesn't describe so long a move, so the phonons' energy, the Huang–Rhys factor and the barrier can't be trusted. In our one test, HSE06 put the emission of C in GaN 0.6 eV too low.", "In the study in r²SCAN, the last hole at a charge of +2 is bound hardly more deeply, if at all, than one that traps itself in the perfect crystal, which gains 0.72 eV with its self-interaction avoided. So it may belong or pass to the host, and that charge may not be stable. HSE06 often makes so wide a gap too narrow, by a few tenths of an eV or, in the widest, by over 2 eV, so levels may lie further from one edge or both than is given, and one just inside the true gap may be missed."]}, "run_times": {"this_property": ["Our DFT code, r²SCAN single point (20 atoms, 50 k-points): 4 s on 4 vCPUs (AMD EPYC).", "Our DFT code, HSE06 single point with band energies (20 atoms, 32 k-points, bands at 2 k-points): 32 s on 16 vCPUs (AMD EPYC).", "Our DFT code, r²SCAN single point with band energies (20 atoms, 108 k-points, bands at 4 k-points): 10 s on 4 vCPUs (AMD EPYC).", "Our DFT code, r²SCAN DFPT Γ-point phonons, permittivity and Born charges with their ground state (20 atoms, 50 k-points, further k-points of its own for the field's response): 22 s on 16 vCPUs (AMD EPYC).", "pydefect, finite-size charge corrections, 39 runs: 2 to 3 s each on 4 vCPUs, summing to 85 s.", "Its runs, timed or not, include those on the perfect crystal, and the semilocal search for the defect's structures."]}}